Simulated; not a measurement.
{"formula": "Sc3CoRh2", "space_group": "P4/mmm", "property": "magnetocrystalline anisotropy and orbital moments", "method": {"name": "r²SCAN with spin–orbit coupling, in the projected form, by second variation, summed by tetrahedra", "program": "dft", "known_error": "On 20 ferromagnetic metals in our tests, given their measured structures and orders, it had the measured easy direction for 16 and the anisotropy constant within a factor of two for 10, but another order can reverse its sign. r²SCAN has no unique form for spins that can tilt. On 60 random magnets with small cells, in the DFT code but with smearing, older PAW data and coarser k-meshes, the spin–orbit part in its multicollinear form, which we trust less, differed from the projected form's by a median of 21%, and had the other sign for 6. In the projected form, second variation came within 10% of self-consistent runs for 56 of the 58 of those that had both."}, "notes": ["The anisotropy is for 0 K, and includes the dipolar energy. We haven't tested the orbital moments against measurements.", "An element's sites are numbered as they come in the structure.", "The remaining notes are on the crystal's structure and ground state.", "r²SCAN can give a metal moments that are too large, or that the real one lacks, and can choose the wrong order."], "structure": {"cell": {"a": 3.184, "c": 9.593}, "sites": [["Sc", "1a", 0, 0, 0], ["Sc", "2g", 0, 0, 0.339], ["Co", "1d", 0.5, 0.5, 0.5], ["Rh", "2h", 0.5, 0.5, 0.168]], "relaxed_in": "r²SCAN", "starting_structure": "a calculated one from the Alexandria database"}, "values": {"anisotropy_constant_MJ_per_m3": -0.098, "anisotropy_energy_meV_per_magnetic_atom": -0.06, "easy_plane_at_right_angles_to": "c", "direction_is_clear_of_the_k_point_error": true, "orbital_moments_μB": {"spins along c": {"Sc2": -0.006, "Co": 0.042, "Rh": -0.001}, "spins along a": {"Sc2": -0.006, "Co": 0.044, "Rh": 0.005}}}, "ground_state": {"method": "r²SCAN", "program": "dft", "energy_above_hull_meV_per_atom": 0, "magnetic_order": "ferromagnetic"}, "notes_on_the_results": {"notes": ["Spin–orbit coupling is added to the collinear state by second variation. In r²SCAN the spin moments within atomic spheres are Sc1 −0.04, Sc2 −0.20, Co 1.27, Rh 0.04 μB.", "The spins lie in the plane at right angles to c. Along c they cost 0.060 meV per magnetic atom more, so K = −0.098 MJ/m³, to within about 0.033 from the k-points and how they are summed.", "In meV per magnetic atom, the energy along a less that along c is made of −0.050 from spin–orbit coupling in second variation with smearing, −0.006 from removing the smearing and −0.003 from the dipolar fields between the atoms (without a sample's shape). Half the change in each element's spin–orbit energy is Sc +0.004, Co −0.027, Rh −0.027. That splits what two elements cause together equally between them, and would add up to the first part if second order were exact.", "Orbital moments are means over a site's atoms, projected on orthogonalised (Löwdin) atomic orbitals, in second variation, and positive where parallel to the atom's spin.", "The dipolar part is summed over the spin density of the run without spin–orbit coupling. It leaves out each atom's field on itself, taking an atom to be all the points that lie nearest to it. With touching spheres as the atoms, it would be −0.002 meV per magnetic atom, in place of −0.003.", "In its projected form, r²SCAN sees the spin density only along the direction that is being tested, so a tilt of the spins away from that direction has no exchange field.", "The finest k-mesh has 3,456 points. The directions' energies are summed on it by tetrahedra, which have no smearing but converge more slowly with the k-mesh. The density, the spin and orbital moments and the elements' shares have a Gaussian smearing of 0.1 eV. The PAW data and the cutoff, of 561 eV, are the defaults of the DFT code."]}, "run_times": {"this_property": ["r²SCAN single point (6 atoms, 432 k-points, spin-polarised): 18 s on 4 vCPUs (Intel Xeon).", "NumPy and SciPy, dipolar sum over the spin density: 3 s on 4 vCPUs (Intel Xeon).", "r²SCAN single point with force-theorem magnetic anisotropy, continued from the converged state (6 atoms, 432 k-points, 3,456-point k-mesh for the non-self-consistent bands, spin-polarised): 2.1 min on 4 vCPUs (Intel Xeon).", "Together these used 9.9 vCPU-minutes."]}}